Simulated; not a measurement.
{"formula": "Ni2TaAl", "space_group": "P6_3/mmc", "property": "relaxed structure and formation energy", "method": {"name": "r²SCAN", "program": "dft", "known_error": "On alloys and other crystals with few anions or none in our tests, it missed measured formation enthalpies by 0.05 eV per atom and volumes by 1.5% on average. Its competing phases and elements may have used any of our builds. Put on one zero, their energies agreed within 0.13 meV per atom in nine of ten, but about one magnetic run in fifty ended in another state."}, "notes": ["A learned potential took the relaxation's first steps, and DFT finished it. No distortion of lower symmetry was looked for, except any that an order of spins or orbitals brings, so the crystal may be unstable against one.", "The values with spin–orbit coupling rest on a further run, with no atom moved and the spins started along c. All the others leave it out.", "The hull is built from a list of measured and predicted phases of these elements, in the same method. Most of those were relaxed by a learned potential and then loosely by DFT, which in a few left the potential's cell as it was.", "In our tests the cohesive energies of 22 transition metals missed by 0.4 eV per atom on average, and a compound carries its elements' errors in proportion.", "The states at the Fermi level are averaged over about 0.1 eV."], "caution": "Some of these results are doubtful; see the notes after them.", "values": {"formation_energy_eV_per_atom": -0.488, "energy_above_hull_meV_per_atom": 0, "cohesive_energy_eV_per_atom": 5.7, "band_gap_eV": 0.0, "states_at_fermi_level_per_eV_per_atom": 0.48, "unenhanced_sommerfeld_coefficient_mJ_per_K2_per_mol_of_atoms": 1.14, "density_g_per_cm3": 10.15, "volume_Å3_per_atom": 13.3, "magnetic_order": "ferromagnetic", "kind_of_order_is_decided_in_this_method": false, "net_moment_μB_per_formula_unit": 0.18, "formation_energy_with_spin_orbit_eV_per_atom": -0.488, "band_gap_with_spin_orbit_eV": 0.0, "states_at_fermi_level_with_spin_orbit_per_eV_per_atom": 0.5, "dimensions_of_bonding": 3, "is_polar": false, "nearest_neighbours_Å": {"Ni–Al": 2.41, "Ni–Ta": 2.57}, "neighbours": {"Ni": "3 Al at 2.41 Å, 4 Ni (1 at 2.51 and 3 at 2.66 Å) and 4 Ta (1 at 2.57 and 3 at 2.63 Å)", "Ta": "8 Ni (2 at 2.57 and 6 at 2.63 Å) and 6 Al at 3.00 Å", "Al": "6 Ni at 2.41 Å and 6 Ta at 3.00 Å"}, "shortest_distances_of_other_pairs_Å": {"Al–Al": 3.83}, "lowest_mixture_of_other_formulas": [{"formula": "NiAl", "space_group": "Pm-3m", "share_of_atoms": 0.5, "formation_energy_eV_per_atom": -0.676, "structure_is_from": "the Materials Project"}, {"formula": "Ta2Ni", "space_group": "I4/mcm", "share_of_atoms": 0.3, "formation_energy_eV_per_atom": -0.253, "structure_is_from": "the Materials Project"}, {"formula": "TaNi3", "space_group": "I4/mmm", "share_of_atoms": 0.2, "formation_energy_eV_per_atom": -0.341, "structure_is_from": "the Materials Project"}], "energy_above_that_mixture_meV_per_atom": -6}, "measured": ["Measured on TaNi2Al (Heusler, Fm-3m): Sommerfeld coefficient 2.502 mJ/(K²·mol of atoms).", "Measured on TaNi2Al (Heusler, Fm-3m): band gap 0 eV (a metal, no gap)."], "structure": {"cell": {"a": 4.007, "c": 7.651}, "sites": [["Ni", "4f", "1/3", "2/3", 0.5861], ["Ta", "2c", "1/3", "2/3", 0.25], ["Al", "2a", 0, 0, 0]], "relaxed_in": "r²SCAN", "before_relaxation": {"source": "a calculated one from the Alexandria database", "space_group": "P6_3/mmc", "cell": {"a": 4.003, "c": 7.642}, "sites": [["Ni", "4f", "1/3", "2/3", 0.5866], ["Ta", "2c", "1/3", "2/3", 0.25], ["Al", "2a", 0, 0, 0]]}}, "notes_on_the_results": {"notes": ["The formation energy is relative to ferromagnetic fcc Ni, bcc Ta and fcc Al.", "Another structure of this formula, one from the Materials Project in space group Fm-3m, lies 13 meV per atom above the crystal.", "The relaxed crystal is itself among the listed phases, one from Alexandria.", "The magnetic order is undecided, since the lowest states are too close to rank with confidence. DFT often gives a metal weak moments that the real one lacks, so this one's may not be real."]}, "run_times": {"relaxation_and_ground_state": ["The learned potential PET-OMat, first guess at the structure, which DFT may not use (8 atoms): 8 s on 4 vCPUs (AMD EPYC).", "r²SCAN single point, 10 runs (8 atoms): from 9 s (405 k-points, light settings) to 55 s (405 k-points, spin-polarised, light settings) on 4 vCPUs (Intel Xeon), summing to 4.4 min.", "r²SCAN single point, 2 runs (16 atoms, 250 k-points, spin-polarised, light settings): 19 to 64 s each on 16 vCPUs (Intel Xeon).", "r²SCAN relaxation (8 atoms, 405 k-points, spin-polarised, 5 steps): 18 s on 16 vCPUs (Intel Xeon).", "r²SCAN single point with band energies (8 atoms, 1,008 k-points, bands at 168 k-points, spin-polarised): 22 s on 16 vCPUs (Intel Xeon).", "r²SCAN single point with density of states (8 atoms, 196 k-points, 1,568-point k-mesh for the density of states, spin-polarised): 31 s on 4 vCPUs (Intel Xeon).", "r²SCAN+SOC single point with density of states (8 atoms, 196 k-points, 1,568-point k-mesh for the density of states): 21 s on 16 vCPUs (Intel Xeon).", "Together these used 59 vCPU-minutes."]}}